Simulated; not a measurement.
{"formula": "CoSb2O3Cl2", "space_group": "P-1", "property": "altermagnetism and spin splitting", "method": {"name": "r²SCAN+U+rVV10 (U = 2.3 eV on Co)", "program": "dft", "known_error": "Its classing of a given order agreed with a second analysis for all 137 antiferromagnets in our tests, so it is as sure as the calculated order and structure."}, "notes": ["The values leave out spin–orbit coupling.", "The remaining notes are on the crystal's structure and ground state.", "In our tests on oxides, the gap in r²SCAN with a U missed measured ones by 0.5 eV on average, and was about as often too wide as too narrow.", "r²SCAN+U+rVV10 can choose the wrong magnetic order, or give one to a crystal that really has none."], "structure": {"cell": {"a": 5.261, "b": 7.364, "c": 7.969, "alpha": 90.9, "beta": 81.94, "gamma": 79.44}, "sites": [["Co", "2i", 0.0201, 0.4836, 0.2885], ["Sb", "2i", 0.3931, 0.7138, 0.9829], ["Sb", "2i", 0.4278, 0.7237, 0.5367], ["O", "2i", 0.2649, 0.4912, 0.4718], ["O", "2i", 0.2733, 0.6517, 0.7662], ["O", "2i", 0.2823, 0.4831, 0.081], ["Cl", "2i", 0.1556, 0.2035, 0.7629], ["Cl", "2i", 0.2564, 0.1371, 0.285]], "relaxed_in": "r²SCAN+U+rVV10 (U = 2.3 eV on Co)", "starting_structure": "a calculated one from the Open Quantum Materials Database"}, "values": {"is_altermagnet": false, "largest_spin_moment_within_a_sphere_μB": 2.56}, "ground_state": {"method": "r²SCAN+U+rVV10", "program": "dft", "energy_above_hull_meV_per_atom": 0, "magnetic_order": "antiferromagnetic"}, "notes_on_the_results": {"notes": ["In the calculated order, spins are opposed in all of the Co–Co pairs at 3.35 Å and in all at 4.64 Å. The real crystal's pattern can be another.", "It isn't an altermagnet, since a translation takes one spin's atoms to the other's, which makes the two spins' bands the same at every k-point. None of the orders that were searched is one."]}}